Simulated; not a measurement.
{"formula": "Ti7MoN8", "space_group": "Fm-3m", "property": "relaxed structure and formation energy", "method": {"name": "r²SCAN", "program": "dft", "known_error": "On compounds other than oxides and halides in our tests, it missed measured formation enthalpies by 0.06 eV per atom and volumes by 1.6% on average. Its competing phases and elements may have used one too. Put on one zero, their energies agreed within 0.13 meV per atom in nine of ten, but about one magnetic run in fifty ended in another state."}, "notes": ["A learned potential took the relaxation's first steps, and DFT finished it. No distortion of lower symmetry was looked for, except any that an order of spins or orbitals brings, so the crystal may be unstable against one.", "The hull is built from a list of measured and predicted phases of these elements, in the same method. Most of those were relaxed by a learned potential and then loosely by DFT, which in a few left the potential's cell as it was.", "In our tests the cohesive energies of 22 transition metals missed by 0.4 eV per atom on average, and a compound carries its elements' errors in proportion.", "The states at the Fermi level are averaged over about 0.1 eV.", "A label such as Ti1 counts that element's sites, in the structure's order.", "The formation energy is relative to ω-Ti (lower in r²SCAN than its usual form), bcc Mo and N₂ molecules.", "Our list of phases has no other structure of this formula, so none was compared."], "structure": {"cell": {"a": 8.484}, "sites": [["Ti", "4a", 0, 0, 0], ["Ti", "24d", 0, 0.25, 0.25], ["Mo", "4b", 0.5, 0.5, 0.5], ["N", "8c", 0.25, 0.25, 0.25], ["N", "24e", 0.2448, 0, 0]], "relaxed_in": "r²SCAN", "before_relaxation": {"source": "an ordered model of a disordered alloy, made by putting other elements into a structure from the Materials Project or the Crystallography Open Database and relaxing it with the learned potential PET-OMat", "space_group": "Fm-3m", "cell": {"a": 8.522}, "sites": [["Ti", "4a", 0, 0, 0], ["Ti", "24d", 0, 0.25, 0.25], ["Mo", "4b", 0.5, 0.5, 0.5], ["N", "8c", 0.25, 0.25, 0.25], ["N", "24e", 0.2457, 0, 0]]}}, "values": {"formation_energy_eV_per_atom": -1.739, "energy_above_hull_meV_per_atom": 29, "cohesive_energy_eV_per_atom": 6.53, "band_gap_eV": 0.0, "states_at_fermi_level_per_eV_per_atom": 0.4, "unenhanced_sommerfeld_coefficient_mJ_per_K2_per_mol_of_atoms": 0.95, "density_g_per_cm3": 5.91, "volume_Å3_per_atom": 9.54, "magnetic_order": "none", "dimensions_of_bonding": 3, "is_polar": false, "nearest_neighbours_Å": {"Ti–N": 2.08, "Mo–N": 2.16}, "neighbours": {"Ti1": "6 N at 2.08 Å and 12 Ti at 3.00 Å [TiN₆ octahedron]", "Ti2": "6 N at 2.12 Å, 10 Ti at 3.00 Å and 2 Mo at 3.00 Å [TiN₆ octahedron]", "Mo": "6 N at 2.16 Å and 12 Ti at 3.00 Å [MoN₆ octahedron]", "N1": "6 Ti at 2.12 Å", "N2": "5 Ti (1 at 2.08 and 4 at 2.12 Å) and 1 Mo at 2.16 Å"}, "lowest_mixture_of_other_formulas": [{"formula": "TiN", "space_group": "Fm-3m", "share_of_atoms": 0.875, "formation_energy_eV_per_atom": -1.943, "structure_is_from": "the Materials Project"}, {"formula": "Mo5N6", "space_group": "P6_3/mcm", "share_of_atoms": 0.115, "formation_energy_eV_per_atom": -0.595, "structure_is_by_analogy": true}, {"formula": "Mo", "share_of_atoms": 0.01}], "energy_above_that_mixture_meV_per_atom": 29}, "notes_on_the_results": {"notes": ["No lower state came from starting with parallel or opposed spins. The first, coarse run had moments, which died in the relaxation."]}, "run_times": {"relaxation_and_ground_state": ["The learned potential PET-MAD, first guess at the structure, which DFT may not use (16 atoms): 12 s on 4 vCPUs (Intel Xeon).", "r²SCAN single point, 6 runs (16 atoms): from 4 s (6×6×6 k-mesh, light settings) to 10 s (11×11×11 k-mesh) on 4 vCPUs (AMD EPYC), summing to 41 s.", "r²SCAN single point, 2 runs (32 atoms, 108 k-points, spin-polarised, light settings): 11 s each on 16 vCPUs (AMD EPYC).", "r²SCAN relaxation, 2 runs (16 atoms, 6×6×6 k-mesh, spin-polarised, 5 steps): 7 s each on 16 vCPUs (AMD EPYC).", "r²SCAN single point with band energies (16 atoms, 7×7×7 k-mesh, bands at 68 k-points): 10 s on 4 vCPUs (AMD EPYC).", "Together these used 14 vCPU-minutes."]}}